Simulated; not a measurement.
{"formula": "BaSi6ON8", "space_group": "Imm2", "property": "point defect", "of": {"defect": "N on Si's site", "site": ["Si", "8e", 0.1959, 0.3406, 0.9653]}, "method": {"name": "HSE06 supercell at one k-point, with the atoms held where r²SCAN left them after a search in PBEsol, and corrected for its size", "program": "VASP 6.6.1, with our DFT code for the band gap and the permittivities, and pydefect 0.10.1 for the correction", "known_error": "This sort of defect wasn't checked systematically, but donors' levels deeper than 0.1 eV were 0.3 eV from measured ones on average, and anion vacancies' 0.5 eV; it binds localised holes less deeply than our study in r²SCAN, by up to 2 eV in the widest gaps."}, "notes": ["VASP then ran HSE06 on six of the defect's structures and on the perfect cell, with the atoms held. Those are the states that were stable in r²SCAN or might become so, and the hybrid hasn't tested any other charge. The valence-band top is the perfect cell's highest level, moved by r²SCAN's step from its k-point to the true top, and the gap of 5.6 eV is HSE06's by our DFT code.", "The remaining notes are on the crystal's structure and ground state.", "The gap in r²SCAN is typically 20 to 30% too narrow, by our tests."], "caution": "Some of these results are doubtful; see the notes after them.", "structure": {"cell": {"a": 8.12, "b": 9.717, "c": 4.841}, "sites": [["Ba", "2a", 0, 0, 0], ["Si", "4d", 0, 0.339, 0.4615], ["Si", "8e", 0.1959, 0.3406, 0.9653], ["O", "2b", 0, 0.5, 0.379], ["N", "4c", 0.2282, 0, 0.4356], ["N", "4d", 0, 0.3121, 0.8111], ["N", "8e", 0.1747, 0.2776, 0.3037]], "relaxed_in": "r²SCAN", "starting_structure": "a calculated one from the Materials Project"}, "values": {"host_band_gap_eV": 5.62, "stable_charges": [1, 0, -1, -2, -3], "further_charges_may_be_stable": true, "transition_levels": [{"charges": "+1/0", "above_valence_band_eV": 1.22, "below_conduction_band_eV": 4.4}, {"charges": "0/-1", "above_valence_band_eV": 1.35, "below_conduction_band_eV": 4.27}, {"charges": "-1/-2", "above_valence_band_eV": 2.96, "below_conduction_band_eV": 2.67}, {"charges": "-2/-3", "above_valence_band_eV": 3.93, "below_conduction_band_eV": 1.7}]}, "ground_state": {"method": "r²SCAN", "program": "our DFT code", "energy_above_hull_meV_per_atom": 0, "magnetic_order": "none"}, "notes_on_the_results": {"notes": ["Charges from +1 to −3 were calculated, in a supercell of 64 atoms whose images lie 9.5 Å apart. There, at one mean-value k-point, away from Γ, VASP relaxed 20 defect structures with PBEsol, and then, with r²SCAN, the best at each charge that the defect held. A relaxation stops, often at its first step in the second functional, once it is predicted to gain under 4 meV more in the first or 8 meV in the second, and that gain is counted. One that runs out of steps may have up to 50 meV left. The size correction (after Kumagai and Oba) uses a static permittivity of 11.3 to 11.9 by axis. Of two sites it is on the one that is lowest at a charge of +1, by 0.05 eV in PBEsol. Its other charges were started only there, and on another site its levels may differ.", "As the Fermi level rises through the gap, the defect's charge seems to go from +1 to 0, then −1, then −2, then −3. (+1/0) lies 1.22 eV above the valence-band top and 4.40 eV below the conduction-band bottom. (0/−1) lies 1.35 eV above the valence-band top and 4.27 eV below the conduction-band bottom. (−1/−2) lies 2.96 eV above the valence-band top and 2.67 eV below the conduction-band bottom. (−2/−3) lies 3.93 eV above the valence-band top and 1.70 eV below the conduction-band bottom.", "Counting from the valence-band top, the study from r²SCAN's energies, in the same gap, has (+1/0) unsettled at 0.94 eV; (0/−1) at 1.67 eV; (−1/−2) at 2.96 eV; (−2/−3) at 4.04 eV. That study's energy at a charge of 0 isn't plain r²SCAN's, whose self-interaction tends to spread a carrier. The trapped hole's energy is taken from its orbital, as calculated in the same structure without that carrier.", "At a charge of +1, it has 3 N at 1.26 to 1.44 Å, where Si had 4 N at 1.67 to 1.78 Å (of which 1 N is now 2.48 Å away), and lies 0.5 Å off the site. At a charge of 0, with one unpaired electron and 59% of the atoms' spin on one N, it has 2 N at 1.26 to 1.34 Å, where Si had 4 N at 1.67 to 1.78 Å (of which 2 N are now 2.46 to 2.95 Å away), and lies 1.0 Å off the site. At a charge of −1, it has 2 N at 1.29 to 1.37 Å, where Si had 4 N at 1.67 to 1.78 Å (of which 2 N are now 2.61 to 3.17 Å away), and lies 1.2 Å off the site. At a charge of −2, with one unpaired electron and 62% of the atoms' spin on one N, it has 1 N at 1.19 Å, where Si had 4 N at 1.67 to 1.78 Å (of which 3 N are now 2.72 to 3.51 Å away), and lies 1.7 Å off the site. At a charge of −3, it has 1 N at 1.25 Å, where Si had 4 N at 1.67 to 1.78 Å (of which 3 N are now 2.94 to 3.79 Å away), and lies 2.0 Å off the site.", "At a charge of −2, HSE06 leaves a force of 1.6 eV/Å, net of any in the perfect cell, on an atom, so that state might gain up to some tenths of an eV by relaxing. With self-interaction taken out, the study in r²SCAN traps a hole 1.67 eV from the valence-band top, at a charge of 0. Methods can differ by half an eV or more on such a carrier, even on one structure.", "At a charge of −3 it has moved so far that it is really an interstitial beside a vacancy. Only the nearest neighbours are listed, so longer bonds may be left out.", "The study in r²SCAN has these doubts, which the hybrid hasn't tested. A separate search, for the crystal's doping limits, found this defect lower, with a formation energy at the valence-band top of 22.10 eV at a charge of −4, 27.07 eV at −5 and 37.89 eV at −7, though perhaps on another site. So a stable charge or a level may be missing or wrong here.", "The charge 0 is stable by only 0.07 eV, which is within this method's error, so it may not be stable at all. HSE06 often makes so wide a gap too narrow, by a few tenths of an eV or, in the widest, by over 2 eV, so levels may lie further from one edge or both than is given, and one just inside the true gap may be missed."]}, "run_times": {"this_property": ["Our DFT code, r²SCAN single point (16 atoms, 45 k-points): 7 s on 4 vCPUs (AMD EPYC).", "Our DFT code, HSE06 single point with band energies (16 atoms, 32 k-points, bands at 3 k-points): 35 s on 16 vCPUs (AMD EPYC).", "Our DFT code, r²SCAN single point with band energies (16 atoms, 108 k-points, bands at 4 k-points): 18 s on 4 vCPUs (AMD EPYC).", "Our DFT code, r²SCAN DFPT Γ-point phonons, permittivity and Born charges with their ground state (16 atoms, 45 k-points, further k-points of its own for the field's response): 31 s on 16 vCPUs (AMD EPYC).", "pydefect, finite-size charge corrections, 31 runs: 1 to 4 s each on 4 vCPUs, summing to 64 s.", "Its runs, timed or not, include those on the perfect crystal, and the semilocal search for the defect's structures."]}}